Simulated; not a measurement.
{"formula": "C24H40FeN2O4", "space_group": "P-1", "property": "relaxed structure and formation energy", "method": {"name": "r²SCAN+rVV10", "program": "dft", "known_error": "On molecular and organic crystals with hydrogen in our tests, none with a Hubbard U, it put 14 formation energies 0.1 eV per atom below their measured enthalpies, and made volumes 5% too small, on average. Its competing phases and elements may have used any of our builds. Put on one zero, their energies agreed within 0.13 meV per atom in nine of ten, but about one magnetic run in fifty ended in another state."}, "notes": ["The hull is built from a list of measured and predicted phases of these elements, in the same method. Most of those were relaxed by a learned potential and then loosely by DFT, which in a few left the potential's cell as it was.", "In our tests the cohesive energies of 22 transition metals missed by 0.4 eV per atom on average, and a compound carries its elements' errors in proportion.", "The formation energy leaves out zero-point energy, which matters with so much hydrogen, and in our tests those of compounds rich in N–H bonds lay 0.06 to 0.19 eV per atom below their measured enthalpies.", "The cohesive energy is relative to free atoms, and not to free molecules.", "An organic compound can lie far above the hull and still keep, since its bonds change only over high barriers.", "The groups are judged by their atoms' distances, and leave out bonds to metals.", "A label such as H1 counts that element's sites, in the structure's order.", "The formation energy is relative to N₂ molecules, H₂ molecules, ferromagnetic bcc Fe, graphite and O₂ molecules.", "Our list of phases has no other structure of this formula, so none was compared.", "In a crystal of molecules, the gap in r²SCAN+rVV10 was typically 35 to 45% narrower than by G₀W₀ in our tests."], "structure": {"cell": {"a": 6.305, "b": 9.295, "c": 10.395, "alpha": 87.74, "beta": 103.1, "gamma": 89.72}, "sites": [["N", "2i", 0.2036, 0.5597, 0.9001], ["H", "2i", 0.0172, 0.4409, 0.7487], ["H", "2i", 0.0858, 0.8329, 0.8016], ["H", "2i", 0.0611, 0.6134, 0.9079], ["H", "2i", 0.1356, 0.597, 0.6955], ["H", "2i", 0.1656, 0.1144, 0.7899], ["H", "2i", 0.1597, 0.7428, 0.1358], ["H", "2i", 0.1683, 0.3074, 0.5778], ["H", "2i", 0.1752, 0.8068, 0.5539], ["H", "2i", 0.2314, 0.4771, 0.9733], ["H", "2i", 0.2974, 0.4637, 0.5356], ["H", "2i", 0.3167, 0.9594, 0.5162], ["H", "2i", 0.3344, 0.6325, 0.9161], ["H", "2i", 0.3273, 0.178, 0.4048], ["H", "2i", 0.3536, 0.8947, 0.6825], ["H", "2i", 0.3829, 0.321, 0.8142], ["H", "2i", 0.3392, 0.6669, 0.3887], ["H", "2i", 0.4694, 0.3309, 0.3721], ["H", "2i", 0.4413, 0.9378, 0.0795], ["H", "2i", 0.4767, 0.8223, 0.3568], ["H", "2i", 0.5058, 0.4789, 0.7698], ["Fe", "1a", 0, 0, 0], ["C", "2i", 0.0231, 0.067, 0.8147], ["C", "2i", 0.0197, 0.0829, 0.1792], ["C", "2i", 0.1487, 0.8578, 0.1459], ["C", "2i", 0.1661, 0.504, 0.7653], ["C", "2i", 0.2203, 0.1009, 0.1376], ["C", "2i", 0.3204, 0.3679, 0.6029], ["C", "2i", 0.2999, 0.9607, 0.1178], ["C", "2i", 0.316, 0.2381, 0.1025], ["C", "2i", 0.331, 0.8622, 0.5806], ["C", "2i", 0.3572, 0.4151, 0.7451], ["C", "2i", 0.4818, 0.2338, 0.437], ["C", "2i", 0.5071, 0.2757, 0.5795], ["O", "2i", 0.2063, 0.3542, 0.0993], ["O", "2i", 0.5005, 0.232, 0.0761]], "relaxed_in": "r²SCAN+rVV10", "before_relaxation": {"source": "a measured one from the Crystallography Open Database", "space_group": "P-1", "cell": {"a": 6.358, "b": 9.643, "c": 10.788, "alpha": 91.28, "beta": 103.76, "gamma": 90.64}, "sites": [["N", "2i", 0.2074, 0.5506, 0.9049], ["H", "2i", 0.0405, 0.421, 0.764], ["H", "2i", 0.0778, 0.8248, 0.8145], ["H", "2i", 0.0925, 0.5979, 0.9142], ["H", "2i", 0.12, 0.5572, 0.7116], ["H", "2i", 0.1402, 0.0843, 0.7927], ["H", "2i", 0.1761, 0.7851, 0.1492], ["H", "2i", 0.1811, 0.2869, 0.5961], ["H", "2i", 0.223, 0.7671, 0.5649], ["H", "2i", 0.2354, 0.4847, 0.9627], ["H", "2i", 0.2532, 0.4295, 0.551], ["H", "2i", 0.2943, 0.9052, 0.5114], ["H", "2i", 0.3214, 0.6079, 0.9157], ["H", "2i", 0.3425, 0.1692, 0.4302], ["H", "2i", 0.3697, 0.876, 0.6575], ["H", "2i", 0.3822, 0.3359, 0.8058], ["H", "2i", 0.3873, 0.6457, 0.4038], ["H", "2i", 0.4265, 0.3114, 0.3911], ["H", "2i", 0.4356, 0.9667, 0.0931], ["H", "2i", 0.4639, 0.7892, 0.3638], ["H", "2i", 0.4706, 0.4747, 0.7624], ["Fe", "1a", 0, 0, 0], ["C", "2i", 0.0164, 0.0417, 0.8178], ["C", "2i", 0.0172, 0.1009, 0.1698], ["C", "2i", 0.1579, 0.8859, 0.1497], ["C", "2i", 0.1619, 0.4855, 0.7739], ["C", "2i", 0.2145, 0.1186, 0.1292], ["C", "2i", 0.299, 0.3544, 0.6092], ["C", "2i", 0.3014, 0.9863, 0.1194], ["C", "2i", 0.3037, 0.2513, 0.0943], ["C", "2i", 0.338, 0.8346, 0.5732], ["C", "2i", 0.3463, 0.4119, 0.7475], ["C", "2i", 0.463, 0.2351, 0.449], ["C", "2i", 0.494, 0.2872, 0.579], ["O", "2i", 0.1965, 0.3599, 0.0917], ["O", "2i", 0.4866, 0.2473, 0.0678]]}}, "values": {"formation_energy_eV_per_atom": -0.247, "energy_above_hull_meV_per_atom": 102, "cohesive_energy_eV_per_atom": 4.53, "band_gap_eV": 3.0, "gap_is_direct": false, "least_direct_gap_eV": 3.01, "density_g_per_cm3": 1.33, "volume_Å3_per_atom": 8.35, "magnetic_order": "none", "covalent_groups_of_non_metals_per_formula_unit": {"C6H16N": 2, "C6H4O2": 2}, "dimensions_of_bonding": 0, "is_polar": false, "nearest_neighbours_Å": {"N–H": 1.04, "H–C": 1.08, "C–O": 1.26, "C–C": 1.42, "Fe–C": 2.02}, "neighbours": {"N": "3 H (1 at 1.04, 1 at 1.05 and 1 at 1.06 Å) and 1 C at 1.48 Å", "H1, H2, H4, H5, H6, H7, H8, H10, H11, H13, H14, H15, H16, H17, H18, H19 and H20": "1 C at 1.08 to 1.10 Å", "H3, H9 and H12": "1 N at 1.04 to 1.06 Å, facing 1 O at 1.63 to 1.74 Å (N–H···O 160 to 168°)", "Fe": "10 C (4 at 2.02, 4 at 2.03 and 2 at 2.04 Å)", "C1, C2, C3 and C7": "1 H at 1.08 Å, 2 C at 1.42 to 1.43 Å (C–C–C 108°) and 1 Fe at 2.02 to 2.04 Å", "C4": "2 H at 1.09 Å (107° apart), 1 N at 1.48 Å and 1 C at 1.52 Å (N–C–C 112°)", "C5": "3 C (2 at 1.43 and 1 at 1.48 Å) and 1 Fe at 2.02 Å", "C6, C10, C11 and C12": "2 H at 1.09 to 1.10 Å (106° apart) and 2 C at 1.52 to 1.53 Å (C–C–C 111 to 114°)", "C8": "2 O at 1.26 and 1.27 Å (124° apart) and 1 C at 1.48 Å", "C9": "3 H (2 at 1.09 and 1 at 1.10 Å) and 1 C at 1.52 Å", "O1 and O2": "1 C at 1.26 to 1.27 Å"}, "lowest_mixture_of_other_formulas": [{"formula": "CH4", "space_group": "I-43m", "share_of_atoms": 0.505, "formation_energy_eV_per_atom": -0.258, "structure_is_from": "the Materials Project"}, {"formula": "C", "share_of_atoms": 0.237}, {"formula": "NH3·H2O", "space_group": "Pbca", "share_of_atoms": 0.197, "formation_energy_eV_per_atom": -0.675}, {"formula": "Fe3O4", "space_group": "Fd-3m", "share_of_atoms": 0.033, "formation_energy_eV_per_atom": -1.677, "structure_is_from": "the Materials Project"}, {"formula": "H2O", "space_group": "R-3", "share_of_atoms": 0.028, "formation_energy_eV_per_atom": -1.067, "structure_is_from": "the Materials Project"}], "energy_above_that_mixture_meV_per_atom": 102}, "measured": ["Measured at 100 K: a = 6.358 Å, b = 9.643 Å, c = 10.788 Å, α = 91.28°, β = 103.76° and γ = 90.64° (Sahoo et al., Soft Matter, 2011; COD 1556273). The relaxed volume is 7.7% smaller. In the measured cell, the relaxed fractional coordinates put every atom but H within 0.29 Å of its measured place, and every H within 0.54 Å. A measured place of H is often rough, above all where it was found with X-rays, which hardly see H and put it too near the atom that it is bonded to."], "notes_on_the_results": {"notes": ["DFT reaches this structure both by itself and after a learned potential has taken the relaxation's first steps. No distortion of lower symmetry was looked for, except any that an order of spins or orbitals brings, so the crystal may be unstable against one.", "Its volume ends 8% smaller than in the measured structure from which it began. The calculation leaves out thermal and zero-point expansion.", "The strongest bonds, judged by their lengths, form separate FeH₈C₁₂O₄ and C₆H₁₆N groups, and the shortest contact between those is H–O at 1.63 Å. Between atoms other than H it is N–O at 2.67 Å.", "No moments survive from a start with parallel spins.", "The band gap is indirect, from Γ to the zone-boundary point k = (0.5, 0, 0). The least direct gap lies at the zone-boundary point k = (0.5, 0, 0). Here k is in the reciprocal axes of the conventional cell."]}, "run_times": {"relaxation_and_ground_state": ["The learned potential PET-OMat, first guess at the structure, which DFT may not use (71 atoms): 30 s on 4 vCPUs (Intel Xeon).", "r²SCAN+rVV10 single point, 2 runs (71 atoms, 16 k-points, spin-polarised): 10 to 24 s each on 16 vCPUs.", "r²SCAN+rVV10 relaxation, 5 runs (71 atoms): from 6 s (12 k-points, 2 steps) to 60 s (16 k-points, 12 steps) on 16 vCPUs, summing to 2.2 min.", "r²SCAN+rVV10 single point with band energies, 2 runs (71 atoms, 16 k-points): 32 s (bands at 23 k-points) and 41 s (bands at 104 k-points) on 16 vCPUs (Intel Xeon).", "Together these used 66 vCPU-minutes."]}}